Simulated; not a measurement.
{"material": "Cmcm ZrSi(010) on Pnma NiSi(001)", "family": "joints between two conductors", "design": {"substrate": "NiSi", "film": "ZrSi", "fit": 1}, "method": "One abrupt interface between two stoichiometric slabs in vacuum, at 0 K, with the film strained to the substrate. Indices are on the axes of each space group's standard setting. Each crystal was relaxed beforehand in r²SCAN+rVV10 in VASP. The learned potential PET-MAD ranked its faces and endings, and with D3 chose the arrangement, and but for magnetic metals and some other magnets set the film's thinning and inner displacements and each slab's far face, which DFT holds as they are. r²SCAN+rVV10 in our DFT code (PAW, 480 eV, dipole correction) relaxed up to 6 Å on each side of the interface, and the same atoms of each slab alone, for up to three pairs of endings. The values are those of the pair with the highest work of separation less the cost of its two cuts, which is the potential's less what the bare slabs gain in DFT.", "check_against_measurements": {"summary": "The works were compared with published values for 30 pairs. The 6 pairs of solid elements, whose values rest on estimated surface energies, were 0.27 J/m² off (root mean square), but the 24 of a metal on a carbide, nitride or boride, mostly measured as liquid drops and then raised by 28% (the median by which the solid metals' calculated surface energies exceed their liquids' measured surface tensions), were 1.3 J/m² too high on average, and their differences hardly beat predicting none (1.15 against 1.26 J/m²). The work functions of 41 faces, nearly all of elements, were 0.31 eV off, and 0.11 eV too low on average. Works between other compounds, and the distance, are unchecked. About a fifth of the library was added after this comparison: most of its magnets, ordered alloys and semimetals, every crystal of over 24 atoms, and those with Pr, Nd or a noble gas.", "properties": {"work of separation": {"bar": "missed, with an error in a change of 1.18 J/m², against a bar of 0.45 and 1.44 for predicting no change", "least_change_taken_as_resolved": "1.45 J/m²"}, "contact potential": {"bar": "missed, with an error in a change of 0.41 eV, against a bar of 0.30 and 0.82 for predicting no change", "least_change_taken_as_resolved": "0.45 eV"}}}, "warnings": ["Nothing tests how far the two crystals would react in time, or whether this interface could be grown. Other faces, endings or oxygen contents can give very different values."], "caution": "Some of these results are doubtful; see the notes after them.", "substrate": {"formula": "NiSi", "space_group": "Pnma", "lattice_lengths_A": [5.109, 3.329, 5.567], "face": "(001)", "cells_in_the_ending": 1, "outer_planes_before_relaxing": "Si, Ni at 0.6 Å, Ni at 1.3 Å, Si at 1.9 Å", "on_the_relaxed_bare_face": "each element's outermost atom lies at a depth of 0.0 Å for Si and 0.7 Å for Ni", "bare_work_function_eV": 4.59}, "film": {"formula": "ZrSi", "space_group": "Cmcm", "lattice_lengths_A": [3.763, 9.933, 3.751], "face": "(010)", "cells_in_the_ending": 1, "outer_planes_before_relaxing": "Si, Zr at 0.7 Å, Zr at 2.7 Å", "on_the_relaxed_bare_face": "each element's outermost atom lies at a depth of 0.0 Å for Si and 0.5 Å for Zr", "note": "The lattice lengths are the unstrained crystal's, and the bare levels the strained film's.", "bare_work_function_eV": 4.57}, "fit": "6 cells of ZrSi(010) on 5 of NiSi(001), with [201] along [120], in 85.0 Å² and 172 atoms; the film is strained by +1.3% and −0.9% in the plane and +0.0% along its normal", "values": {"work_of_separation_J_per_m2": 2.8, "shortest_distance_across_A": 2.24, "contact_potential_eV": -0.02}, "standard_errors": {}, "definitions": {"work_of_separation_J_per_m2": "The energy to part the interface into two relaxed slabs, with the film still strained.", "shortest_distance_across_A": "The shortest distance between an atom of the substrate and one of the film.", "contact_potential_eV": "The film's work function less the substrate's, on the bare faces that join."}, "search": ["the learned potential PET-MAD, with D3's dispersion, relaxed 32 placings, and has a work of separation of 3.02 J/m² for this one", "NiSi ends, before relaxing and in one cell of its face, in Si, Ni at 0.6 Å, Ni at 1.3 Å, Si at 1.9 Å", "ZrSi ends, before relaxing and in one cell of its face, in Si, Zr at 0.7 Å, Zr at 2.7 Å"], "other_endings": [], "bonding": "shortest distance across 2.24 Å (Si–Ni, the film's atom first); contacts within 1.17 times their covalent radii and 0.7 Å of both atoms' shortest: Si–Ni 11.8 per nm² at 2.24–2.71 Å, Si–Si 10.6 per nm² at 2.30–2.59 Å, Zr–Si 11.8 per nm² at 2.68–3.05 Å, Zr–Ni 9.4 per nm² at 2.84–3.32 Å", "structure": {"cell_A": [[-6.657, 5.109, 0.0], [-3.329, -10.218, 0.0], [0.0, 0.0, 40.32]], "symbols": "Si Ni Ni Si Si Ni Ni Si Si Ni Ni Si Si Ni Ni Si Si Ni Ni Si Si Ni Ni Si Si Ni Ni Si Si Ni Ni Si Si Ni Ni Si Si Ni Ni Si Si Ni Ni Si Si Ni Ni Si Si Ni Ni Si Si Ni Ni Si Si Ni Ni Si Si Ni Ni Si Si Ni Ni Si Si Ni Ni Si Si Ni Ni Si Si Ni Ni Si Si Ni Ni Si Si Ni Ni Si Si Ni Ni Si Si Ni Ni Si Si Ni Ni Si Si Zr Zr Si Si Zr Zr Si Si Zr Zr Si Si Zr Zr Si Si Zr Zr Si Si Zr Zr Si Si Zr Zr Si Si Zr Zr Si Si Zr Zr Si Si Zr Zr Si Si Zr Zr Si Si Zr Zr Si Si Zr Zr Si Si Zr Zr Si Si Zr Zr Si Si Zr Zr Si Si Zr Zr Si Si Zr Zr Si", "substrate_atoms": 100, "positions_from_the_learned_potential_A": [[-4.16, -4.17, 6.53], [-5.83, -2.69, 6.95], [-5.82, -0.09, 7.61], [-4.16, -1.65, 8.09], [-5.82, -3.5, 9.11], [-4.16, -5.08, 9.66], [-4.16, -2.51, 10.32], [-5.82, -0.92, 10.92], [-4.16, -4.19, 11.83], [-5.82, -2.6, 12.42], [-5.82, -0.04, 13.1], [-4.16, -1.64, 13.69], [-5.71, -3.5, 14.61], [-4.03, -5.12, 15.28], [-4.05, -2.57, 15.92], [-5.81, -1.02, 16.47], [-3.87, -4.24, 17.48], [-5.73, -2.76, 17.85], [-5.73, 0.88, 19.17], [-4.11, -2.09, 19.11], [-4.16, 0.94, 6.53], [-5.83, 2.42, 6.95], [-9.15, -5.2, 7.61], [-7.49, -6.75, 8.09], [-5.82, 1.61, 9.11], [-4.16, 0.02, 9.66], [-4.16, 2.6, 10.32], [-5.82, 4.19, 10.92], [-4.16, 0.91, 11.83], [-5.82, 2.51, 12.42], [-9.15, -5.15, 13.1], [-7.49, -6.75, 13.69], [-5.87, 1.65, 14.62], [-4.22, 0.05, 15.28], [-4.2, 2.66, 15.86], [-5.87, 4.31, 16.24], [-4.32, 1.13, 17.44], [-6.12, 2.82, 17.89], [-9.21, -4.84, 18.29], [-7.68, -6.41, 18.93], [-7.49, 0.94, 6.53], [-2.5, -2.69, 6.95], [-2.5, -0.09, 7.61], [-0.83, -1.65, 8.09], [-2.5, -3.5, 9.11], [-7.49, 0.02, 9.66], [-0.83, -2.51, 10.32], [-2.5, -0.92, 10.92], [-7.49, 0.91, 11.83], [-2.5, -2.6, 12.42], [-2.5, -0.04, 13.1], [-0.83, -1.64, 13.69], [-2.47, -3.49, 14.58], [-7.49, 0.0, 15.29], [-0.9, -2.5, 15.86], [-2.59, -0.91, 16.61], [-7.39, 0.87, 17.49], [-2.18, -2.56, 18.13], [-3.03, 0.02, 18.92], [-0.91, -0.85, 19.07], [-4.16, -9.28, 6.53], [-5.83, -7.8, 6.95], [-5.82, -5.2, 7.61], [-4.16, -6.75, 8.09], [-2.5, 1.61, 9.11], [-0.83, 0.02, 9.66], [-4.16, -7.62, 10.32], [-5.82, -6.03, 10.92], [-4.16, -9.3, 11.83], [-5.82, -7.7, 12.42], [-5.82, -5.15, 13.1], [-4.16, -6.75, 13.69], [-2.59, 1.67, 14.57], [-0.98, 0.09, 15.17], [-4.25, -7.61, 15.81], [-5.7, -6.1, 16.63], [-4.5, -9.3, 17.31], [-5.78, -7.7, 18.34], [-5.46, -5.18, 18.78], [-3.52, -7.84, 18.97], [-7.49, -4.17, 6.53], [-9.15, -2.69, 6.95], [-2.5, -5.2, 7.61], [-7.49, -1.65, 8.09], [-9.15, -3.5, 9.11], [-7.49, -5.08, 9.66], [-7.49, -2.51, 10.32], [-2.5, -6.03, 10.92], [-7.49, -4.19, 11.83], [-9.15, -2.6, 12.42], [-2.5, -5.15, 13.1], [-7.49, -1.64, 13.69], [-9.15, -3.5, 14.65], [-7.36, -5.08, 15.19], [-7.4, -2.59, 15.83], [-2.43, -6.28, 16.61], [-7.24, -4.38, 17.36], [-8.15, -2.58, 18.25], [-2.43, -5.44, 18.82], [-6.69, -1.11, 19.03], [-4.11, -6.54, 33.79], [-6.61, -5.68, 33.27], [-4.11, -6.53, 31.09], [-6.6, -5.68, 30.49], [-4.94, -4.83, 28.92], [-5.77, -7.38, 28.26], [-4.94, -4.83, 26.18], [-5.77, -7.38, 25.51], [-4.1, -6.54, 23.96], [-6.6, -5.67, 23.39], [-4.16, -6.51, 21.21], [-6.58, -5.58, 20.79], [-2.45, -1.43, 33.79], [-4.94, -0.57, 33.27], [-2.44, -1.42, 31.09], [-4.94, -0.57, 30.49], [-3.27, 0.28, 28.92], [-4.11, -2.27, 28.26], [-3.27, 0.28, 26.18], [-4.11, -2.27, 25.51], [-2.43, -1.43, 23.98], [-4.93, -0.57, 23.35], [-2.38, -1.52, 21.26], [-4.85, -0.48, 20.72], [-4.11, 1.98, 33.79], [-6.61, 2.83, 33.27], [-4.11, 1.98, 31.09], [-6.6, 2.84, 30.49], [-4.94, 3.69, 28.92], [-5.77, 1.14, 28.26], [-4.94, 3.69, 26.18], [-5.77, 1.14, 25.51], [-4.1, 1.99, 23.96], [-6.59, 2.84, 23.31], [-4.06, 2.05, 21.2], [-6.55, 2.68, 20.53], [-9.1, -4.83, 33.79], [-1.61, 1.13, 33.27], [-9.1, -4.83, 31.09], [-1.61, 1.14, 30.49], [-3.27, -8.23, 28.92], [-0.78, -0.57, 28.26], [-3.27, -8.23, 26.18], [-0.78, -0.57, 25.51], [-9.1, -4.82, 23.94], [-1.6, 1.12, 23.3], [-9.12, -4.83, 21.16], [-1.68, 1.11, 20.57], [-5.78, -3.13, 33.79], [-8.27, -2.28, 33.27], [-5.77, -3.13, 31.09], [-8.27, -2.27, 30.49], [-6.6, -1.42, 28.92], [-7.43, -3.97, 28.26], [-6.6, -1.42, 26.18], [-7.43, -3.97, 25.51], [-5.78, -3.11, 23.94], [-8.28, -2.27, 23.3], [-5.78, -3.07, 21.11], [-8.31, -2.19, 20.56], [-7.44, 0.28, 33.79], [-3.28, -3.98, 33.27], [-7.44, 0.28, 31.09], [-3.27, -3.97, 30.49], [-1.61, -3.12, 28.92], [-2.44, -5.68, 28.26], [-1.61, -3.12, 26.18], [-2.44, -5.68, 25.51], [-7.44, 0.29, 24.0], [-3.29, -3.98, 23.29], [-7.46, 0.28, 21.33], [-3.25, -4.02, 20.47]], "relaxed_positions_A": [[-4.16, -4.17, 6.53], [-5.83, -2.69, 6.95], [-5.82, -0.09, 7.61], [-4.16, -1.65, 8.09], [-5.82, -3.5, 9.11], [-4.16, -5.08, 9.66], [-4.16, -2.51, 10.32], [-5.82, -0.92, 10.92], [-4.16, -4.19, 11.83], [-5.82, -2.6, 12.42], [-5.82, -0.04, 13.1], [-4.16, -1.64, 13.69], [-5.71, -3.5, 14.62], [-4.08, -5.12, 15.31], [-4.06, -2.54, 15.94], [-5.79, -1.0, 16.47], [-3.85, -4.23, 17.48], [-5.71, -2.75, 17.9], [-5.7, 0.92, 19.25], [-4.09, -2.05, 19.16], [-4.16, 0.94, 6.53], [-5.83, 2.42, 6.95], [-9.15, -5.2, 7.61], [-7.49, -6.75, 8.09], [-5.82, 1.61, 9.11], [-4.16, 0.02, 9.66], [-4.16, 2.6, 10.32], [-5.82, 4.19, 10.92], [-4.16, 0.91, 11.83], [-5.82, 2.51, 12.42], [-9.15, -5.15, 13.1], [-7.49, -6.75, 13.69], [-5.89, 1.61, 14.62], [-4.15, 0.02, 15.24], [-4.3, 2.63, 15.81], [-5.87, 4.35, 16.28], [-4.14, 1.67, 17.79], [-6.2, 2.88, 17.97], [-9.21, -4.83, 18.32], [-7.78, -6.37, 19.11], [-7.49, 0.94, 6.53], [-2.5, -2.69, 6.95], [-2.5, -0.09, 7.61], [-0.83, -1.65, 8.09], [-2.5, -3.5, 9.11], [-7.49, 0.02, 9.66], [-0.83, -2.51, 10.32], [-2.5, -0.92, 10.92], [-7.49, 0.91, 11.83], [-2.5, -2.6, 12.42], [-2.5, -0.04, 13.1], [-0.83, -1.64, 13.69], [-2.49, -3.5, 14.62], [-7.49, 0.0, 15.3], [-0.91, -2.48, 15.89], [-2.6, -0.86, 16.68], [-7.34, 0.88, 17.51], [-2.14, -2.55, 18.21], [-3.03, 0.07, 18.95], [-0.91, -0.78, 19.19], [-4.16, -9.28, 6.53], [-5.83, -7.8, 6.95], [-5.82, -5.2, 7.61], [-4.16, -6.75, 8.09], [-2.5, 1.61, 9.11], [-0.83, 0.02, 9.66], [-4.16, -7.62, 10.32], [-5.82, -6.03, 10.92], [-4.16, -9.3, 11.83], [-5.82, -7.7, 12.42], [-5.82, -5.15, 13.1], [-4.16, -6.75, 13.69], [-2.58, 1.69, 14.61], [-1.02, 0.08, 15.23], [-4.15, -7.62, 15.76], [-5.78, -6.48, 16.83], [-4.55, -9.12, 17.41], [-5.69, -7.6, 19.02], [-5.39, -5.14, 18.82], [-3.41, -7.95, 19.2], [-7.49, -4.17, 6.53], [-9.15, -2.69, 6.95], [-2.5, -5.2, 7.61], [-7.49, -1.65, 8.09], [-9.15, -3.5, 9.11], [-7.49, -5.08, 9.66], [-7.49, -2.51, 10.32], [-2.5, -6.03, 10.92], [-7.49, -4.19, 11.83], [-9.15, -2.6, 12.42], [-2.5, -5.15, 13.1], [-7.49, -1.64, 13.69], [-9.1, -3.52, 14.65], [-7.32, -5.11, 15.24], [-7.37, -2.6, 15.85], [-2.43, -6.28, 16.64], [-7.16, -4.42, 17.42], [-8.14, -2.56, 18.26], [-2.39, -5.4, 18.87], [-6.68, -1.08, 19.08], [-4.07, -6.53, 33.93], [-6.57, -5.68, 33.42], [-4.07, -6.53, 31.23], [-6.57, -5.67, 30.63], [-4.9, -4.82, 29.07], [-5.73, -7.38, 28.4], [-4.9, -4.82, 26.32], [-5.73, -7.38, 25.65], [-4.06, -6.53, 24.11], [-6.56, -5.68, 23.48], [-4.08, -6.51, 21.36], [-6.48, -5.6, 20.84], [-2.41, -1.42, 33.93], [-4.91, -0.57, 33.42], [-2.41, -1.42, 31.23], [-4.9, -0.57, 30.63], [-3.24, 0.29, 29.07], [-4.07, -2.27, 28.4], [-3.24, 0.28, 26.32], [-4.07, -2.27, 25.65], [-2.4, -1.43, 24.11], [-4.9, -0.56, 23.46], [-2.36, -1.5, 21.35], [-4.83, -0.46, 20.79], [-4.07, 1.98, 33.93], [-6.57, 2.83, 33.42], [-4.07, 1.98, 31.23], [-6.57, 2.84, 30.63], [-4.9, 3.69, 29.07], [-5.73, 1.14, 28.4], [-4.9, 3.69, 26.32], [-5.73, 1.14, 25.65], [-4.07, 1.99, 24.11], [-6.56, 2.83, 23.43], [-4.05, 2.06, 21.38], [-6.54, 2.67, 20.6], [-9.07, -4.83, 33.93], [-1.58, 1.13, 33.42], [-9.06, -4.83, 31.23], [-1.57, 1.14, 30.63], [-3.24, -8.23, 29.07], [-0.74, -0.57, 28.4], [-3.24, -8.23, 26.32], [-0.74, -0.57, 25.65], [-9.06, -4.82, 24.07], [-1.58, 1.13, 23.45], [-9.06, -4.83, 21.27], [-1.66, 1.1, 20.74], [-5.74, -3.13, 33.93], [-8.23, -2.28, 33.42], [-5.74, -3.12, 31.23], [-8.23, -2.27, 30.63], [-6.57, -1.42, 29.07], [-7.4, -3.97, 28.4], [-6.56, -1.42, 26.32], [-7.4, -3.97, 25.65], [-5.74, -3.12, 24.05], [-8.24, -2.25, 23.42], [-5.74, -3.05, 21.19], [-8.24, -2.18, 20.65], [-7.4, 0.28, 33.93], [-3.24, -3.98, 33.42], [-7.4, 0.28, 31.23], [-3.24, -3.97, 30.63], [-1.57, -3.12, 29.07], [-2.4, -5.67, 28.4], [-1.57, -3.12, 26.32], [-2.4, -5.68, 25.65], [-7.41, 0.29, 24.13], [-3.25, -3.97, 23.4], [-7.41, 0.27, 21.43], [-3.22, -4.01, 20.5]], "largest_force_eV_per_A": 0.04}, "notes_on_the_results": {"warnings": ["The joined cell has rearranged, moving an atom of Si in NiSi by 1.4 Å, and another search could end elsewhere."]}, "run_times": ["structure search with the learned potential PET-MAD and D3 (172 atoms): 293 s on 16 vCPUs (AMD EPYC).", "r²SCAN+rVV10 relaxation of a slab in our DFT code, 3 runs (72 to 172 atoms): 76 to 387 s each on 16 vCPUs (AMD EPYC, Intel Xeon).", "r²SCAN+rVV10 single point of a slab in our DFT code, 3 runs (72 to 172 atoms): 64 to 330 s each on 16 vCPUs (AMD EPYC)."]}